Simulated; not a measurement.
{"molecule": "PdCp", "what": "The cross section and rate for the ionisation of (cyclopentadienyl)palladium by electrons, with its polarisability, in the gas", "formula": "C5H5Pd", "ligands": {"Cp": "cyclopentadienyl"}, "about": "Each species is calculated as one molecule in vacuum, in its lowest form found. Molecules are chosen to fill series, and some have never been made.", "series": ["The ions of MCp, in the gas", "The ions of PdX, in the gas"], "method": {"structure": "The lowest form found of the neutral, a doublet, from starts that the learned potential OrbMol-v2 proposed. It was relaxed in ωB97X-D3(BJ), in PySCF.", "cross_section": "The binary-encounter-Bethe (BEB) model of Kim and Rudd (Phys. Rev. A 50, 3954), a formula with no fitted constant, on the binding and kinetic energies of Hartree–Fock orbitals from PySCF 2.15.1. Those are in def2-TZVP. The level with the largest share (88%) of the orbital that ωB97X-D3(BJ)'s ion lacks is moved to ωB97M-V's vertical ionisation energy, as is any that lies above that, and the others keep Hartree–Fock's energies, which are often too deep. The rates depend strongly on those levels, so they're rougher than the peak. It's the total over all the ions that a collision gives, but leaves out excitation followed by autoionisation. Orbitals of like energies are listed together. Atoms beyond Ne have that basis uncontracted, and SBKJC core potentials, after Huo and Kim (Chem. Phys. Lett. 319, 576). Ionisation from those cores is left out.", "on_G₀W₀'s_levels": "The same sum, on ωB97X-D3(BJ)'s orbitals in that basis, with their binding energies from PySCF's G₀W₀ (density-fitted, by analytic continuation), and with no level moved. Each estimates a band of the photoelectron spectrum, without spin–orbit coupling, though beyond about 20 eV a real band often breaks up into satellites. Levels that DFT puts deeper than 40 eV only keep DFT's energies, and are marked so. A level's make-up is Löwdin's, in the free atoms' orbitals. Each spin has levels of its own, which only roughly stand for the ion's multiplets.", "dipole_and_polarisability": "ωB97M-V without its VV10 term, in PySCF, with all electrons in x2c-TZVPPall and diffuse functions. The polarisability is the electronic part alone, from the dipole in small static fields."}, "checks_against_measurements": ["On 1 measured peak cross section of a transition metal's compound, BEB on Hartree–Fock's levels is off by 0.30 Å² (2.0%), but that is too few to judge. BEB on G₀W₀'s levels is off by 9.7%.", "The rates, and the cross sections away from the peak, aren't checked.", "On 23 measured first photoelectron bands of transition metals' compounds (mostly closed shells), G₀W₀ is off by a mean of 0.25 eV (2.6%) and at most 0.7 eV, which passes the limit of 5% that was set beforehand. Their deeper levels aren't checked.", "On 16 measured polarisabilities (of hydrides, halides, three metallocenes and OsO4), ωB97M-V is off by a mean of 0.31 Å³ (3.6%), which passes the limit of 6% that was set beforehand, as do its trends. It had no case like this one, so this counts as unchecked."], "doubts": ["Some of these results are doubtful; see the notes after them."], "vertical_ionisation_energy_eV": {"ωB97M-V": 7.0, "PBE0-D3(BJ)": 6.85, "r²SCAN-D4": 6.72, "B2GP-PLYP-D3(BJ)": 6.9, "CCSD(T)": 6.98}, "Hartree–Fock_orbitals_[binding_eV,kinetic_eV,electrons]": [[7.2, 38.1, 2, "moved to the ionisation energy"], [7.4, 35.0, 1], [8.5, 33.3, 1], [11.2, 77.6, 1], [11.6, 81.1, 1], [12.1, 73.2, 2], [12.2, 74.1, 1], [12.3, 81.5, 1], [12.7, 74.9, 2], [13.6, 57.2, 1], [13.8, 37.8, 4], [14.3, 35.5, 3], [14.9, 36.8, 2], [15.1, 56.1, 1], [18.8, 26.7, 2], [19.6, 35.6, 4], [25.6, 41.1, 4], [31.2, 38.1, 2], [67.6, 70.3, 3], [68.8, 70.3, 1], [70.3, 70.3, 2], [108.0, 44.6, 2], [305.1, 435.9, 10]], "BEB_cross_section_Å²": {"8 eV": 0.346, "10 eV": 1.3, "12 eV": 2.21, "15 eV": 4.0, "20 eV": 7.42, "30 eV": 12.3, "50 eV": 16.3, "70 eV": 17.1, "100 eV": 16.7, "200 eV": 13.4, "500 eV": 8.02, "1000 eV": 4.89}, "its_peak": {"eV": 74, "Å²": 17.1}, "BEB_rate_coefficient_for_Maxwellian_electrons_m³_per_s": {"kT = 2 eV": {"value": 1.4e-15, "with_the_methods'_highest_and_lowest_ionisation_energies": [1.4e-15, 1.6e-15]}, "kT = 3 eV": {"value": 7e-15, "with_the_methods'_highest_and_lowest_ionisation_energies": [7e-15, 7.5e-15]}, "kT = 5 eV": {"value": 3.2e-14, "with_the_methods'_highest_and_lowest_ionisation_energies": [3.2e-14, 3.4e-14]}, "kT = 10 eV": {"value": 1.3e-13, "with_the_methods'_highest_and_lowest_ionisation_energies": [1.3e-13, 1.4e-13]}}, "on_G₀W₀'s_levels": {"G₀W₀_levels_[binding_eV,kinetic_eV,electrons,make-up]": [[6.8, 52.5, 1, "64% C 2p, 34% Pd 4d"], [7.1, 51.2, 1, "68% C 2p, 31% Pd 4d"], [7.2, 48.0, 1, "74% C 2p, 24% Pd 4d"], [8.7, 77.5, 1, "94% Pd 4d"], [9.0, 63.6, 2, "70% Pd 4d, 29% C 2p"], [9.2, 78.8, 3, "95% Pd 4d"], [9.5, 78.9, 1, "95% Pd 4d"], [10.0, 59.1, 1, "60% Pd 4d, 38% C 2p"], [10.2, 61.1, 1, "63% Pd 4d, 35% C 2p"], [10.7, 64.3, 1, "65% Pd 4d, 31% C 2p"], [12.9, 28.5, 1, "87% C 2p"], [12.9, 37.4, 4, "78% C 2p"], [13.1, 28.0, 1, "89% C 2p"], [13.4, 36.4, 2, "67% C 2p, 24% H 1s"], [13.7, 35.8, 2, "68% C 2p, 26% H 1s"], [17.3, 26.8, 2, "55% C 2p, 29% H 1s"], [17.7, 36.5, 4, "48% C 2p, 25% C 2s"], [22.2, 42.0, 4, "55% C 2s, 29% C 2p"], [26.6, 38.8, 2, "63% C 2s, 24% C 2p"], [59.4, 70.7, 6, "100% Pd 4p", "DFT's"], [94.6, 45.3, 2, "99% Pd 4s", "DFT's"], [279.5, 435.4, 10, "99% C 1s", "DFT's"]], "BEB_cross_section_Å²": {"8 eV": 0.318, "10 eV": 1.29, "12 eV": 2.75, "15 eV": 5.3, "20 eV": 9.42, "30 eV": 15.1, "50 eV": 19.5, "70 eV": 20.3, "100 eV": 19.7, "200 eV": 15.7, "500 eV": 9.34, "1000 eV": 5.69}, "its_peak": {"eV": 72, "Å²": 20.3}, "BEB_rate_coefficient_for_Maxwellian_electrons_m³_per_s": {"kT = 2 eV": 1.6e-15, "kT = 3 eV": 8.4e-15, "kT = 5 eV": 4e-14, "kT = 10 eV": 1.7e-13}, "agreement": "Its first level, at 6.83 eV, is 2% below ωB97M-V's vertical ionisation energy without its spin–orbit shift. Its peak is 18% above that on Hartree–Fock's levels, and its rate at kT = 3 eV is 20% above theirs."}, "in_ωB97M-V": {"dipole_moment_D": 1.65, "mean_polarisability_Å³": 12.6}, "atoms_in_ωB97X-D3(BJ)_Å": "Pd 0.000 0.000 0.000; C -0.665 1.967 -0.997; C -0.394 2.318 0.365; C 0.968 2.074 0.592; C 1.568 1.649 -0.656; C 0.571 1.632 -1.640; H -1.624 2.053 -1.488; H -1.115 2.673 1.086; H 1.499 2.225 1.521; H 2.617 1.432 -0.802; H 0.698 1.383 -2.683", "notes_on_the_results": {"doubts": ["PdCp keeps 1 imaginary mode, of up to 122i cm⁻¹, which pushing the atoms that way didn't remove."]}, "run_times": ["ωB97X-D3(BJ) relaxations of a neutral species, with its vibrations, and its single points in four functionals and with spin–orbit coupling, and its ions at that structure, its Hartree–Fock orbitals and its dipole in small fields, in PySCF (11 atoms): 1,752 s on 8 vCPUs (AMD EPYC).", "ωB97X-D3(BJ) single points of a neutral and its cation, with the neutral's Hartree–Fock orbitals and G0W0 levels, in PySCF (11 atoms): 111 s on 4 vCPUs (AMD EPYC)."]}